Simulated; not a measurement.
{"series": "Monolayers of NbOI₂'s type, with Nb and X", "what_changes": "the element X", "about": "These values are gathered from the members' own records, and the series may have further members that aren't given here. A pair of members is compared in the methods that have both. The methods disagree on it if two put it in opposite orders, each by more than any stated margin, and it's otherwise too close to tell if one is within that margin. Signs are counted likewise. A percentage is null where the mean size is within the margin. Agreement between methods doesn't show that they're right.", "quantities": [{"quantity": "the size of the polarisation along x, in pC/m", "methods_and_checks": ["Plane-wave PAW DFT in VASP, for free-standing layers with static nuclei, each in its method's own structure. Any values in HSE06 or the RPA are instead single points on the r²SCAN+rVV10 structures. Each layer's type of structure is assumed, and it may never have been made in that form. The layer has metal–oxygen chains along x, which halogens bridge along y, in a rectangular cell of 8 atoms. Its polar shift is the metals' along x, from midway between their oxygens. The pairing is the difference between the long and short metal–metal distances along y. The barrier is the top of the path over the polar form, with that form's lattice held. Polarisations, energies and gaps weren't checked against measurements. r²SCAN+rVV10's polar displacements are 21% off those measured in bulk crystals."], "members": [{"member": "NbOBr₂", "r²SCAN+rVV10": 130.0, "r²SCAN": 146.0, "PBEsol": 122.0, "HSE06": 127.0, "LDA": 0.0}, {"member": "NbOCl₂", "r²SCAN+rVV10": 144.0, "r²SCAN": 158.0, "PBEsol": 146.0, "LDA": 83.0, "HSE06": 140.0}, {"member": "NbOF₂", "note": "In LDA it's unstable, and is left out. In r²SCAN+rVV10, r²SCAN, PBEsol and LDA another form lies lower. In r²SCAN+rVV10 and r²SCAN its path has a deeper well, and so a climb that is greater than the barrier. Its own record lists a doubt.", "r²SCAN+rVV10": 116.0, "r²SCAN": 133.0, "PBEsol": 123.0, "HSE06": 114.0}, {"member": "NbOI₂", "r²SCAN+rVV10": 113.0, "r²SCAN": 135.0, "PBEsol": 45.0, "HSE06": 111.0, "LDA": 0.0}], "agreement": {"margin": 2.0, "all methods": {"on_each_member's_sign": {"agree": 2, "disagree": 0, "too_close_to_tell": 2}, "on_each_pair's_order": {"agree": 3, "disagree": 0, "too_close_to_tell": 3}}, "r²SCAN against r²SCAN+rVV10": {"on_each_member's_sign": {"agree": 4, "disagree": 0}, "on_each_pair's_order": {"agree": 5, "disagree": 0, "too_close_to_tell": 1}, "mean_difference": 17.2, "mean_absolute_difference_as_percent_of_the_mean_size": 13.7, "mean_absolute_difference_in_changes_between_members_as_percent_of_their_mean_size": 23.4}, "PBEsol against r²SCAN+rVV10": {"on_each_member's_sign": {"agree": 4, "disagree": 0}, "on_each_pair's_order": {"agree": 5, "disagree": 0, "too_close_to_tell": 1}, "mean_difference": -16.8, "mean_absolute_difference_as_percent_of_the_mean_size": 16.9, "mean_absolute_difference_in_changes_between_members_as_percent_of_their_mean_size": 219.6}, "HSE06 against r²SCAN+rVV10": {"on_each_member's_sign": {"agree": 4, "disagree": 0}, "on_each_pair's_order": {"agree": 6, "disagree": 0}, "mean_difference": -2.75, "mean_absolute_difference_as_percent_of_the_mean_size": 2.2, "mean_absolute_difference_in_changes_between_members_as_percent_of_their_mean_size": 6.5}, "LDA against r²SCAN+rVV10": {"on_each_member's_sign": {"agree": 1, "disagree": 0, "too_close_to_tell": 2}, "on_each_pair's_order": {"agree": 2, "disagree": 0, "too_close_to_tell": 1}, "mean_difference": -101.0, "mean_absolute_difference_as_percent_of_the_mean_size": 78.6, "mean_absolute_difference_in_changes_between_members_as_percent_of_their_mean_size": 222.6}}}, {"quantity": "the barrier to uniform reversal with the lattice held, in meV per cell", "methods_and_checks": ["Plane-wave PAW DFT in VASP, for free-standing layers with static nuclei, each in its method's own structure. Any values in HSE06 or the RPA are instead single points on the r²SCAN+rVV10 structures. Each layer's type of structure is assumed, and it may never have been made in that form. The layer has metal–oxygen chains along x, which halogens bridge along y, in a rectangular cell of 8 atoms. Its polar shift is the metals' along x, from midway between their oxygens. The pairing is the difference between the long and short metal–metal distances along y. The barrier is the top of the path over the polar form, with that form's lattice held. Polarisations, energies and gaps weren't checked against measurements. r²SCAN+rVV10's polar displacements are 21% off those measured in bulk crystals."], "members": [{"member": "NbOBr₂", "r²SCAN+rVV10": 16.34, "r²SCAN": 26.0, "PBEsol": 11.22, "HSE06": 35.95}, {"member": "NbOCl₂", "r²SCAN+rVV10": 20.62, "r²SCAN": 30.43, "PBEsol": 19.62, "LDA": 2.68, "HSE06": 40.82}, {"member": "NbOF₂", "note": "In LDA it's unstable, and is left out. In r²SCAN+rVV10, r²SCAN, PBEsol and LDA another form lies lower. In r²SCAN+rVV10 and r²SCAN its path has a deeper well, and so a climb that is greater than the barrier. Its own record lists a doubt.", "r²SCAN+rVV10": 2.45, "r²SCAN": 6.38, "HSE06": 12.95}, {"member": "NbOI₂", "r²SCAN+rVV10": 11.22, "r²SCAN": 23.82, "PBEsol": 0.33, "HSE06": 30.29}], "agreement": {"margin": 0.5, "all methods": {"on_each_member's_sign": {"agree": 3, "disagree": 0, "too_close_to_tell": 1}, "on_each_pair's_order": {"agree": 6, "disagree": 0}}, "r²SCAN against r²SCAN+rVV10": {"on_each_member's_sign": {"agree": 4, "disagree": 0}, "on_each_pair's_order": {"agree": 6, "disagree": 0}, "mean_difference": 9.0, "mean_absolute_difference_as_percent_of_the_mean_size": 71.1, "mean_absolute_difference_in_changes_between_members_as_percent_of_their_mean_size": 43.9}, "HSE06 against r²SCAN+rVV10": {"on_each_member's_sign": {"agree": 4, "disagree": 0}, "on_each_pair's_order": {"agree": 6, "disagree": 0}, "mean_difference": 17.3, "mean_absolute_difference_as_percent_of_the_mean_size": 137.0, "mean_absolute_difference_in_changes_between_members_as_percent_of_their_mean_size": 49.7}, "PBEsol against r²SCAN+rVV10": {"on_each_member's_sign": {"agree": 2, "disagree": 0, "too_close_to_tell": 1}, "on_each_pair's_order": {"agree": 3, "disagree": 0}, "mean_difference": -5.67, "mean_absolute_difference_as_percent_of_the_mean_size": 35.3, "mean_absolute_difference_in_changes_between_members_as_percent_of_their_mean_size": 105.2}}}, {"quantity": "the energy with no polar shift over the polar form's, on that form's lattice, in meV per cell", "methods_and_checks": ["Plane-wave PAW DFT in VASP, for free-standing layers with static nuclei, each in its method's own structure. Any values in HSE06 or the RPA are instead single points on the r²SCAN+rVV10 structures. Each layer's type of structure is assumed, and it may never have been made in that form. The layer has metal–oxygen chains along x, which halogens bridge along y, in a rectangular cell of 8 atoms. Its polar shift is the metals' along x, from midway between their oxygens. The pairing is the difference between the long and short metal–metal distances along y. The barrier is the top of the path over the polar form, with that form's lattice held. Polarisations, energies and gaps weren't checked against measurements. r²SCAN+rVV10's polar displacements are 21% off those measured in bulk crystals."], "members": [{"member": "NbOBr₂", "r²SCAN+rVV10": 29.09, "r²SCAN": 48.17, "PBEsol": 19.56, "LDA": 0.0, "HSE06": 66.21}, {"member": "NbOCl₂", "r²SCAN+rVV10": 36.99, "r²SCAN": 56.48, "PBEsol": 34.93, "LDA": 3.2, "HSE06": 76.54}, {"member": "NbOF₂", "note": "In LDA it's unstable, and is left out. In r²SCAN+rVV10, r²SCAN, PBEsol and LDA another form lies lower. In r²SCAN+rVV10 and r²SCAN its path has a deeper well, and so a climb that is greater than the barrier. Its own record lists a doubt.", "r²SCAN+rVV10": 9.97, "r²SCAN": 17.3, "PBEsol": 11.42, "HSE06": 30.29}, {"member": "NbOI₂", "r²SCAN+rVV10": 20.9, "r²SCAN": 45.67, "PBEsol": 0.37, "LDA": 0.0, "HSE06": 57.17}], "agreement": {"margin": 0.5, "all methods": {"on_each_member's_sign": {"agree": 2, "disagree": 0, "too_close_to_tell": 2}, "on_each_pair's_order": {"agree": 4, "disagree": 1, "too_close_to_tell": 1}}, "r²SCAN against r²SCAN+rVV10": {"on_each_member's_sign": {"agree": 4, "disagree": 0}, "on_each_pair's_order": {"agree": 6, "disagree": 0}, "mean_difference": 17.7, "mean_absolute_difference_as_percent_of_the_mean_size": 72.9, "mean_absolute_difference_in_changes_between_members_as_percent_of_their_mean_size": 59.1}, "PBEsol against r²SCAN+rVV10": {"on_each_member's_sign": {"agree": 3, "disagree": 0, "too_close_to_tell": 1}, "on_each_pair's_order": {"agree": 5, "disagree": 1}, "mean_difference": -7.67, "mean_absolute_difference_as_percent_of_the_mean_size": 34.6, "mean_absolute_difference_in_changes_between_members_as_percent_of_their_mean_size": 82.3}, "HSE06 against r²SCAN+rVV10": {"on_each_member's_sign": {"agree": 4, "disagree": 0}, "on_each_pair's_order": {"agree": 6, "disagree": 0}, "mean_difference": 33.3, "mean_absolute_difference_as_percent_of_the_mean_size": 137.5, "mean_absolute_difference_in_changes_between_members_as_percent_of_their_mean_size": 65.6}, "LDA against r²SCAN+rVV10": {"on_each_member's_sign": {"agree": 1, "disagree": 0, "too_close_to_tell": 2}, "on_each_pair's_order": {"agree": 2, "disagree": 0, "too_close_to_tell": 1}, "mean_difference": -27.9, "mean_absolute_difference_as_percent_of_the_mean_size": 96.3, "mean_absolute_difference_in_changes_between_members_as_percent_of_their_mean_size": 80.1}}}, {"quantity": "the polar shift along x, in Å", "methods_and_checks": ["Plane-wave PAW DFT in VASP, for free-standing layers with static nuclei, each in its method's own structure. Any values in HSE06 or the RPA are instead single points on the r²SCAN+rVV10 structures. Each layer's type of structure is assumed, and it may never have been made in that form. The layer has metal–oxygen chains along x, which halogens bridge along y, in a rectangular cell of 8 atoms. Its polar shift is the metals' along x, from midway between their oxygens. The pairing is the difference between the long and short metal–metal distances along y. The barrier is the top of the path over the polar form, with that form's lattice held. Polarisations, energies and gaps weren't checked against measurements. r²SCAN+rVV10's polar displacements are 21% off those measured in bulk crystals."], "members": [{"member": "NbOBr₂", "r²SCAN+rVV10": 0.112, "r²SCAN": 0.129, "PBEsol": 0.101, "LDA": 0.005}, {"member": "NbOCl₂", "r²SCAN+rVV10": 0.118, "r²SCAN": 0.133, "PBEsol": 0.115, "LDA": 0.061}, {"member": "NbOF₂", "note": "In LDA it's unstable, and is left out. In r²SCAN+rVV10, r²SCAN, PBEsol and LDA another form lies lower. In r²SCAN+rVV10 and r²SCAN its path has a deeper well, and so a climb that is greater than the barrier. Its own record lists a doubt.", "r²SCAN+rVV10": 0.083, "r²SCAN": 0.096, "PBEsol": 0.085}, {"member": "NbOI₂", "r²SCAN+rVV10": 0.108, "r²SCAN": 0.133, "PBEsol": 0.038, "LDA": 0.0}], "agreement": {"margin": 0.01, "all methods": {"on_each_member's_sign": {"agree": 2, "disagree": 0, "too_close_to_tell": 2}, "on_each_pair's_order": {"agree": 2, "disagree": 1, "too_close_to_tell": 3}}, "r²SCAN against r²SCAN+rVV10": {"on_each_member's_sign": {"agree": 4, "disagree": 0}, "on_each_pair's_order": {"agree": 3, "disagree": 0, "too_close_to_tell": 3}, "mean_difference": 0.0175, "mean_absolute_difference_as_percent_of_the_mean_size": 16.6, "mean_absolute_difference_in_changes_between_members_as_percent_of_their_mean_size": 34.9}, "PBEsol against r²SCAN+rVV10": {"on_each_member's_sign": {"agree": 4, "disagree": 0}, "on_each_pair's_order": {"agree": 2, "disagree": 1, "too_close_to_tell": 3}, "mean_difference": -0.0205, "mean_absolute_difference_as_percent_of_the_mean_size": 20.4, "mean_absolute_difference_in_changes_between_members_as_percent_of_their_mean_size": 205.5}, "LDA against r²SCAN+rVV10": {"on_each_member's_sign": {"agree": 1, "disagree": 0, "too_close_to_tell": 2}, "on_each_pair's_order": {"agree": 0, "disagree": 0, "too_close_to_tell": 3}, "mean_difference": -0.0907, "mean_absolute_difference_as_percent_of_the_mean_size": 80.5, "mean_absolute_difference_in_changes_between_members_as_percent_of_their_mean_size": null}}}, {"quantity": "the gap, in eV", "methods_and_checks": ["Plane-wave PAW DFT in VASP, for free-standing layers with static nuclei, each in its method's own structure. Any values in HSE06 or the RPA are instead single points on the r²SCAN+rVV10 structures. Each layer's type of structure is assumed, and it may never have been made in that form. The layer has metal–oxygen chains along x, which halogens bridge along y, in a rectangular cell of 8 atoms. Its polar shift is the metals' along x, from midway between their oxygens. The pairing is the difference between the long and short metal–metal distances along y. The barrier is the top of the path over the polar form, with that form's lattice held. Polarisations, energies and gaps weren't checked against measurements. r²SCAN+rVV10's polar displacements are 21% off those measured in bulk crystals."], "members": [{"member": "NbOBr₂", "r²SCAN+rVV10": 1.096, "r²SCAN": 1.121, "PBEsol": 0.8, "PBEsol with spin–orbit coupling": 0.795, "LDA": 0.678, "HSE06": 1.822}, {"member": "NbOCl₂", "r²SCAN+rVV10": 1.112, "r²SCAN": 1.138, "PBEsol": 0.771, "PBEsol with spin–orbit coupling": 0.77, "LDA": 0.642, "HSE06": 1.872}, {"member": "NbOF₂", "note": "In LDA it's unstable, and is left out. In r²SCAN+rVV10, r²SCAN, PBEsol and LDA another form lies lower. In r²SCAN+rVV10 and r²SCAN its path has a deeper well, and so a climb that is greater than the barrier. Its own record lists a doubt.", "r²SCAN+rVV10": 0.539, "r²SCAN": 0.544, "PBEsol": 0.237, "PBEsol with spin–orbit coupling": 0.236, "HSE06": 1.458}, {"member": "NbOI₂", "r²SCAN+rVV10": 1.127, "r²SCAN": 1.176, "PBEsol": 0.66, "PBEsol with spin–orbit coupling": 0.615, "LDA": 0.603, "HSE06": 1.771}], "agreement": {"margin": 0.02, "all methods": {"on_each_member's_sign": {"agree": 4, "disagree": 0}, "on_each_pair's_order": {"agree": 3, "disagree": 3}}, "r²SCAN against r²SCAN+rVV10": {"on_each_member's_sign": {"agree": 4, "disagree": 0}, "on_each_pair's_order": {"agree": 4, "disagree": 0, "too_close_to_tell": 2}, "mean_difference": 0.0262, "mean_absolute_difference_as_percent_of_the_mean_size": 2.7, "mean_absolute_difference_in_changes_between_members_as_percent_of_their_mean_size": 7.5}, "PBEsol against r²SCAN+rVV10": {"on_each_member's_sign": {"agree": 4, "disagree": 0}, "on_each_pair's_order": {"agree": 3, "disagree": 1, "too_close_to_tell": 2}, "mean_difference": -0.352, "mean_absolute_difference_as_percent_of_the_mean_size": 36.3, "mean_absolute_difference_in_changes_between_members_as_percent_of_their_mean_size": 31.0}, "PBEsol with spin–orbit coupling against r²SCAN+rVV10": {"on_each_member's_sign": {"agree": 4, "disagree": 0}, "on_each_pair's_order": {"agree": 3, "disagree": 1, "too_close_to_tell": 2}, "mean_difference": -0.365, "mean_absolute_difference_as_percent_of_the_mean_size": 37.6, "mean_absolute_difference_in_changes_between_members_as_percent_of_their_mean_size": 37.8}, "HSE06 against r²SCAN+rVV10": {"on_each_member's_sign": {"agree": 4, "disagree": 0}, "on_each_pair's_order": {"agree": 3, "disagree": 1, "too_close_to_tell": 2}, "mean_difference": 0.762, "mean_absolute_difference_as_percent_of_the_mean_size": 78.7, "mean_absolute_difference_in_changes_between_members_as_percent_of_their_mean_size": 48.3}, "LDA against r²SCAN+rVV10": {"on_each_member's_sign": {"agree": 3, "disagree": 0}, "on_each_pair's_order": {"agree": 0, "disagree": 1, "too_close_to_tell": 2}, "mean_difference": -0.471, "mean_absolute_difference_as_percent_of_the_mean_size": 42.3, "mean_absolute_difference_in_changes_between_members_as_percent_of_their_mean_size": 341.9}}}]}